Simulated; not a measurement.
{"formula": "La4IrSn3", "space_group": "Pmm2", "property": "electric field gradients and quadrupole couplings", "method": {"name": "r²SCAN", "program": "dft", "known_error": "These runs use's own PAW data, which differ from the ground state's."}, "notes": ["The gradients are for atoms at rest. Vzz is the tensor's principal value of largest size. A coupling is the size of eQVzz/h, for the isotope's tabulated quadrupole moment Q (Stone, IAEA, INDC(NDS)-0833, 2021). A site's number counts its element's sites in the structure's order.", "Spin–orbit coupling is left out, which can move the gradients at and beside Ir and Sn. In our tests it moved some heavy elements' by next to nothing, and Bi's in Bi₂Se₃ by over half."], "values": {"sites": {"La1": {"Vzz_1e21_V_per_m2": 5.38, "asymmetry": 0.45, "isotope": "139La", "quadrupole_coupling_size_MHz": 26.8, "highest_NQR_line_MHz": 5.62}, "La2": {"Vzz_1e21_V_per_m2": 8.73, "asymmetry": 0.24, "isotope": "139La", "quadrupole_coupling_size_MHz": 43.5, "highest_NQR_line_MHz": 9.27}, "La3": {"Vzz_1e21_V_per_m2": 2.67, "asymmetry": 0.47, "isotope": "139La", "quadrupole_coupling_size_MHz": 13.3, "highest_NQR_line_MHz": 2.79}, "La4": {"Vzz_1e21_V_per_m2": -7.41, "asymmetry": 0.07, "isotope": "139La", "quadrupole_coupling_size_MHz": 36.9, "highest_NQR_line_MHz": 7.9}, "Ir": {"Vzz_1e21_V_per_m2": -31.0, "asymmetry": 0.7, "Vzz_axis": "along a", "isotope": "191Ir", "quadrupole_coupling_size_MHz": 611, "highest_NQR_line_MHz": 330}, "Sn1": {"Vzz_1e21_V_per_m2": -17.4, "asymmetry": 0.28}, "Sn2": {"Vzz_1e21_V_per_m2": -11.7, "asymmetry": 0.09}, "Sn3": {"Vzz_1e21_V_per_m2": -12.9, "asymmetry": 0.76}}}, "structure": {"cell": {"a": 4.556, "b": 4.68, "c": 11.355}, "sites": [["La", "1a", 0, 0, 0], ["La", "1b", 0, 0.5, 0.4359], ["La", "1c", 0.5, 0, 0.6822], ["La", "1d", 0.5, 0.5, 0.1883], ["Ir", "1a", 0, 0, 0.2443], ["Sn", "1b", 0, 0.5, 0.7335], ["Sn", "1c", 0.5, 0, 0.3894], ["Sn", "1d", 0.5, 0.5, 0.9078]], "relaxed_in": "r²SCAN", "starting_structure": "a calculated one from the Alexandria database"}, "ground_state": {"method": "r²SCAN", "program": "dft", "energy_above_hull_meV_per_atom": 92, "magnetic_order": "none"}, "notes_on_the_results": {"notes": ["By Löwdin's projections in the DFT code, Ir's d orbitals hold 8.13 electrons, and dxy + dx²−y² − (dxz + dyz)/2 − dz² is +0.03, with z along the axis of Vzz. These counts move charge from anions to cations, so they compare only between sites with like neighbours, and to about 0.03 electron. A positive imbalance makes Vzz more positive, but uneven p orbitals, which aren't counted, often outweigh it.", "The gradient at Ir is less sure than the known error says.", "At La1, La2, La3, La4, Sn1, Sn2 and Sn3, a coarser mesh of k-points may change the gradient by up to a quarter, or by 0.04 × 10²¹ V/m² where it is small."]}, "run_times": {"this_property": ["r²SCAN single point with electric field gradients (8 atoms, 1,620 k-points): 85 s on 16 vCPUs (Intel Xeon).", "r²SCAN single point with electric field gradients on a coarser k-mesh as a check (8 atoms, 840 k-points): 2.6 min on 4 vCPUs (Intel Xeon).", "r²SCAN single point (8 atoms, 384 k-points): 41 s on 4 vCPUs (AMD EPYC).", "Together these used 36 vCPU-minutes."]}}